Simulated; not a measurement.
{"material": "amorphous Ge₁₇Se₆₈Te₁₅", "nominal_atomic_percent": {"Ge": 17.0, "Se": 68.0, "Te": 15.0}, "how_its_cells_were_made": "A learned potential (a NEP) cooled 6 melts of about 100 atoms (starting temperature 1200 K) at 0.7 K/ps, under 0.3 GPa, and another, PET-MAD, annealed them. VASP, in r²SCAN+rVV10 without spin, then relaxed each glass's atoms and volume at 0 K. The melts were cooled under a load, which was chosen to bring six trial glasses near their measured densities. So fast a quench leaves more disorder than a real glass has, and the composition may really crystallise or unmix.", "cell": "Number 2 of 6. One cell's values scatter about the glass's.", "atoms_in_the_cell": {"Ge": 17, "Se": 68, "Te": 15}, "structure": {"method": "A learned potential's quench, last relaxed in r²SCAN+rVV10 by our DFT code.", "cubic_cell_side_angstrom": 14.646, "positions_angstrom": {"Ge": [[13.79, 11.48, 8.75], [1.76, 9.52, 0.31], [0.53, 2.31, 5.09], [12.81, 3.39, 11.28], [8.25, 5.82, 5.19], [5.89, 1.79, 11.67], [12.5, 0.98, 3.32], [14.42, 8.09, 2.2], [10.69, 12.11, 10.43], [1.32, 0.1, 2.45], [13.25, 6.83, 5.31], [8.88, 13.1, 4.34], [9.89, 5.63, 13.23], [2.35, 9.47, 7.88], [5.15, 4.69, 13.89], [5.8, 2.14, 6.84], [14.49, 2.68, 8.15]], "Se": [[11.05, 2.35, 12.51], [6.24, 5.66, 12.09], [6.89, 12.73, 3.05], [13.71, 3.01, 3.35], [12.19, 5.6, 13.92], [0.93, 1.19, 0.4], [2.88, 7.96, 11.67], [11.75, 14.16, 9.89], [7.97, 2.74, 7.67], [8.36, 12.43, 10.08], [12.39, 9.98, 13.17], [6.16, 2.48, 13.94], [10.76, 11.9, 3.56], [4.07, 8.88, 0.16], [0.33, 7.62, 14.6], [4.63, 9.62, 8.43], [2.29, 10.52, 5.76], [3.59, 6.07, 2.35], [4.37, 11.1, 11.9], [10.48, 11.23, 12.65], [9.33, 7.91, 12.72], [1.37, 2.68, 9.97], [10.09, 5.97, 6.75], [8.42, 7.96, 0.45], [9.09, 0.82, 4.39], [11.71, 4.96, 5.29], [7.13, 11.62, 13.91], [2.76, 4.84, 13.84], [10.92, 1.04, 1.51], [12.07, 8.42, 2.34], [0.98, 4.09, 6.58], [7.93, 7.24, 8.77], [2.95, 13.03, 2.17], [0.02, 1.99, 11.77], [1.03, 10.36, 9.65], [11.7, 10.36, 9.15], [6.23, 5.53, 6.46], [8.21, 0.71, 8.82], [1.14, 10.0, 2.55], [5.23, 3.78, 5.21], [8.72, 4.65, 0.37], [11.28, 0.76, 5.36], [5.43, 0.01, 5.85], [13.09, 5.75, 11.78], [12.34, 3.27, 8.94], [8.26, 7.8, 3.84], [13.95, 13.37, 10.18], [2.46, 1.41, 4.09], [1.27, 11.28, 13.44], [2.26, 5.71, 11.72], [8.64, 12.62, 6.66], [8.58, 3.92, 3.8], [9.57, 4.6, 11.09], [13.94, 13.73, 3.18], [7.93, 10.13, 9.59], [4.18, 1.8, 8.5], [5.73, 5.38, 1.48], [1.3, 12.58, 6.29], [13.69, 11.92, 6.44], [4.22, 7.66, 3.86], [3.28, 1.42, 0.13], [14.24, 0.8, 6.68], [8.13, 1.15, 11.15], [3.8, 13.78, 0.03], [12.21, 8.86, 4.65], [1.83, 7.16, 7.6], [4.15, 0.13, 11.74], [0.35, 6.37, 3.78]], "Te": [[8.31, 10.38, 1.13], [12.13, 0.5, 13.94], [13.67, 11.72, 14.56], [8.95, 10.11, 6.91], [10.49, 12.26, 1.06], [13.96, 7.3, 7.8], [10.31, 5.19, 2.46], [5.05, 3.69, 10.16], [6.52, 9.66, 12.17], [4.9, 9.74, 2.35], [6.77, 9.01, 5.54], [6.01, 0.43, 3.41], [10.07, 6.88, 10.04], [4.63, 12.87, 10.09], [5.1, 7.67, 10.26]]}}, "density": {"method": "The volume that VASP's r²SCAN+rVV10 gave after the learned potential's quench.", "known_error": "It was about 4% under the measured density in 32 chalcogenide glasses and films.", "g_per_cm3": 4.5}, "thermal_conductivity": {"method": "Calculated by the harmonic theory of Allen and Feldman, in r²SCAN+rVV10 without spin, by our plane-wave PAW DFT code. That relaxed the cell's atoms again at its volume, to 0.003 eV/Å, and found its force constants by perturbation theory, at 300 eV and Γ. They were interpolated to 4×4×4 wavevectors, with the long-ranged forces of the Born charges. A mode's diffusivity sums its couplings to the others by the heat flux, and we gave that sum's delta function a Gaussian's standard deviation of 0.35 meV, which is four spacings of the lower half of the modes. The modes have Bose–Einstein statistics, and the structure is frozen at every temperature. Anharmonicity, the long free paths of sound waves, any electrons' heat and a film's interfaces are left out.", "known_error": "It usually reads low, and it failed its check on changes. For about 35 chalcogenide glasses and films at room temperature, it gave a median of about 0.75 of the measured value, and 0.6 to 1.15 for eight in ten. Most bulk selenides read about 0.7, as did Ge₂Sb₂Te₅, the best-measured film, while one laboratory's films and two Te-rich glasses mostly read high. It followed the changes among bulk Ge–Ga–Se glasses, but among like tellurides it did worse than assuming none. Other temperatures are unchecked, and many such glasses soften or crystallise below 600 K.", "at_300_k_w_per_m_k": 0.133, "along_x_y_and_z_at_300_k_w_per_m_k": [0.128, 0.122, 0.148], "by_temperature_w_per_m_k": {"100 K": 0.122, "150 K": 0.128, "200 K": 0.131, "250 K": 0.132, "300 K": 0.133, "400 K": 0.133, "500 K": 0.134, "600 K": 0.134}}, "dielectric_response": {"method": "Perturbation theory in r²SCAN+rVV10 by our DFT code, on one shifted k-point, with the ions' part from the harmonic modes at Γ. One soft mode can dominate that part in a cell.", "known_error": "These weren't checked against measurements, and defect levels in a quenched cell's gap can inflate them. In 99 chalcogenide cells the electronic constant was a median 6% above that of a method in VASP, and the static one 9%.", "electronic_dielectric_constant": 8.4, "static_dielectric_constant": 13.9, "mean_born_charges_e": {"Ge": 2.49, "Se": -0.82, "Te": 0.87}}, "run_times": ["r²SCAN+rVV10 relaxation, perturbation theory with a field and Allen–Feldman sums in our DFT code (100 atoms): 1,222 s on 16 vCPUs (AMD EPYC)."]}